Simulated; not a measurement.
{"formula": "La6As2PSe3", "space_group": "C2/m", "property": "electric field gradients and quadrupole couplings", "method": {"name": "r²SCAN+rVV10", "program": "dft", "known_error": "In our tests on 74 crystals, 83 quadrupole couplings of various elements lay typically 10% from the measured ones, and within 25% four times in five, though small ones can be far off."}, "notes": ["The gradients are for atoms at rest. Vzz is the tensor's principal value of largest size. A coupling is the size of eQVzz/h, for the isotope's tabulated quadrupole moment Q (Stone, IAEA, INDC(NDS)-0833, 2021). A site's number counts its element's sites in the structure's order."], "caution": "Some of these results are doubtful; see the notes after them.", "structure": {"cell": {"a": 18.852, "b": 4.309, "c": 8.658, "beta": 103.49}, "sites": [["La", "4i", 0.162, 0, 0.0859], ["La", "4i", 0.1682, 0, 0.5785], ["La", "4i", 0.4986, 0, 0.7612], ["As", "4i", 0.3335, 0, 0.6668], ["P", "2a", 0, 0, 0], ["Se", "2c", 0, 0, 0.5], ["Se", "4i", 0.3324, 0, 0.1665]], "relaxed_in": "r²SCAN+rVV10", "starting_structure": "a calculated one from the Alexandria database"}, "values": {"sites": {"La1": {"Vzz_1e21_V_per_m2": 0.37, "asymmetry": 0.42, "isotope": "139La", "quadrupole_coupling_size_MHz": 1.82, "highest_NQR_line_MHz": 0.383}, "La2": {"Vzz_1e21_V_per_m2": 0.3, "asymmetry": 0.28, "isotope": "139La", "quadrupole_coupling_size_MHz": 1.51, "highest_NQR_line_MHz": 0.321}, "La3": {"Vzz_1e21_V_per_m2": 0.38, "asymmetry": 0.16, "isotope": "139La", "quadrupole_coupling_size_MHz": 1.91, "highest_NQR_line_MHz": 0.408}, "As": {"Vzz_1e21_V_per_m2": 1.11, "asymmetry": 0.09, "Vzz_axis": "at 57° to its shortest bond (to La)", "isotope": "75As", "quadrupole_coupling_size_MHz": 8.36, "highest_NQR_line_MHz": 4.19}, "P": {"Vzz_1e21_V_per_m2": 0.45, "asymmetry": 0.26}, "Se1": {"Vzz_1e21_V_per_m2": -1.35, "asymmetry": 0.14}, "Se2": {"Vzz_1e21_V_per_m2": -1.04, "asymmetry": 0.42}}}, "ground_state": {"method": "r²SCAN+rVV10", "program": "dft", "energy_above_hull_meV_per_atom": 0, "magnetic_order": "none"}, "notes_on_the_results": {"notes": ["By Löwdin's projections, As's p orbital along the axis of Vzz holds 1.32 electrons, and the two across it 1.31 each on average. These counts move charge from anions to cations, so they compare only between sites with like neighbours, and to about 0.03 electron. In our tests an imbalance of under 0.2 electron followed the gradient poorly.", "At La1, La2, La3, P, Se1 and Se2, a coarser mesh of k-points may change the gradient by up to a quarter, or by 0.04 × 10²¹ V/m² where it is small."]}, "run_times": {"this_property": ["r²SCAN+rVV10 single point with electric field gradients, 2 runs (12 atoms): 18 s (288 k-points) and 33 s (600 k-points) on 16 vCPUs (AMD EPYC).", "r²SCAN+rVV10 single point (12 atoms, 288 k-points): 34 s on 16 vCPUs (AMD EPYC).", "Together these used 23 vCPU-minutes."]}}